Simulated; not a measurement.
{"formula": "CaBi2", "space_group": "Cmcm", "property": "relaxed structure and ground state", "method": {"name": "r²SCAN0", "program": "dft", "in_general": "The crystal is relaxed with density functional theory in a plane-wave PAW code, using r²SCAN0, a hybrid of r²SCAN with a quarter of exact exchange, with spin. DFT starts from a learned potential's guess (PET-MAD or PET-OMat) where that lies near the starting structure, and from the starting structure too where the guess goes far. A few collinear magnetic orders are tried wherever a moment survives, and the relaxation keeps the starting symmetry unless such an order lowers it. All this is at 0 K, for perfectly ordered crystals, without zero-point energy, spin–orbit coupling, a Hubbard U or long-range dispersion forces. Here r²SCAN relaxes each crystal first and searches its magnetic orders. r²SCAN0 then relaxes it again on a coarser k-mesh, and its energy is corrected to the usual mesh by the change that r²SCAN shows between the two. In HSE06, where we tested it, that leaves an error of about 2 meV per atom in an insulator, and up to 20 in a metal. Where both functionals give a crystal no moments and a gap of over 0.15 eV, and r²SCAN shows that the coarser mesh displaces its structure, that is corrected in the same way."}, "notes": ["r²SCAN0 began from r²SCAN's result, and ran on a coarser k-mesh. Its energy is corrected to the usual mesh by the change that r²SCAN shows between the two, which in a metal leaves it uncertain by 5 to 20 meV per atom."], "values": {"volume_Å3_per_atom": 30.91, "density_g_per_cm3": 8.2, "formation_energy_eV_per_atom": -0.633, "band_gap_eV": 0.0, "magnetic_order": "none"}, "structure": {"cell": {"a": 4.751, "b": 17.323, "c": 4.507}, "sites": [["Ca", "4c", 0, 0.103, 0.25], ["Bi", "4c", 0, 0.4379, 0.25], ["Bi", "4c", 0, 0.7425, 0.25]], "relaxed_in": "r²SCAN0", "starting_structure": "a measured one from the Crystallography Open Database", "before_relaxation": {"space_group": "Cmcm", "cell": {"a": 4.697, "b": 17.069, "c": 4.613}, "sites": [["Ca", "4c", 0, 0.0974, 0.25], ["Bi", "4c", 0, 0.4342, 0.25], ["Bi", "4c", 0, 0.7449, 0.25]]}}, "measured": ["Measured at an unlisted temperature: a = 4.697 Å, b = 17.069 Å and c = 4.613 Å (Winiarski et al., Physical Chemistry Chemical Physics, 2016; COD 7226121). The relaxed volume is 0.3% larger. In the measured cell, the relaxed fractional coordinates put every atom within 0.10 Å of its measured place. One Ca atom's 2 nearest Ca in the measured crystal lie at a mean of 4.05 Å, and in the relaxed one the same atoms lie at a mean of 4.22 Å. Either the calculation or the measurement may be at fault, since published coordinates are often much less sure than the cell."], "notes_on_the_results": {"notes": ["Relaxed CaBi₂: space group Cmcm, 6 atoms in the primitive cell, 30.91 Å³ per atom, 8.20 g/cm³", "Neighbours: Ca has 10 Bi at 3.35 to 3.72 Å. Bi1 has 2 Bi at 3.12 Å and 6 Ca (4 at 3.35 and 2 at 3.72 Å). Bi2 has 4 Bi at 3.28 Å and 4 Ca (2 at 3.39 and 2 at 3.50 Å).", "Formation energy: −0.633 eV per atom, from fcc Ca (space group Fm-3m) and rhombohedral Bi (space group R-3m).", "Magnetism: no moments.", "r²SCAN had relaxed the crystal to 31.18 Å³ per atom.", "Band gap (r²SCAN0): none, so it is a metal."]}, "run_times": {"this_calculation": ["r²SCAN single point, 6 runs (6 atoms): from 6 s (48 k-points, spin-polarised) to 15 s (448 k-points) on 4 vCPUs (AMD EPYC), summing to 57 s.", "r²SCAN relaxation (6 atoms, 224 k-points, 6 steps): 15 s on 4 vCPUs (AMD EPYC).", "r²SCAN relaxation (6 atoms, 448 k-points, 4 steps): 22 s on 16 vCPUs (Intel Xeon).", "r²SCAN0 relaxation (6 atoms, 100 k-points, 5 steps): 5.2 min on 16 vCPUs (AMD EPYC).", "Together these used 94 vCPU-minutes."]}}